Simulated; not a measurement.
{"formula": "Pd2HfAl", "space_group": "Fm-3m", "property": "sound speeds, the Debye temperature, and rough estimates of the thermal conductivity", "method": {"name": "Christoffel's equation for sound, starting from the crystal as relaxed in r²SCAN+D4", "program": "dft", "run_in": "r²SCAN+D4", "by_quantity": ["Debye temperature, longitudinal speed of sound, transverse speed of sound: r²SCAN+D4, from the elastic constants"], "in_general": "The elastic constants, from strained cells in the ground state's own method, give the speeds and the Debye temperature. Cahill's model gives the conductivity of a glass, and Slack's formula a rough one for the crystal, with no scattering calculated and the anharmonicity guessed from Poisson's ratio. In our test on 51 measured crystals, with r²SCAN's elastic constants, Slack's was typically off by a factor of 2.6, either way. The ground state's own program gives the stresses. Our own scripts fit the elastic constants to them, and apply the published formulas."}, "caution": "Some of these results are doubtful; see the notes after them.", "values": {"longitudinal_sound_speed_of_a_polycrystal_in_km/s": 4.36, "shear_sound_speed_of_a_polycrystal_in_km/s": 1.48, "Debye_mean_of_the_sound_speeds_in_km/s": 1.68, "highest_sound_speed_in_any_direction_in_km/s": 4.42, "lowest_sound_speed_in_any_direction_in_km/s": 1.31, "acoustic_impedance_of_a_polycrystal_in_MRayl": 46.8, "Debye_temperature_from_the_elastic_constants_in_K": 198, "least_lattice_thermal_conductivity_at_300_K_by_Cahill's_model_in_W/(m_K)": 0.59, "lattice_thermal_conductivity_at_300_K_by_Slack's_formula_in_W/(m_K)": null}, "structure": {"cell": {"a": 6.372}, "sites": [["Pd", "8c", 0.25, 0.25, 0.25], ["Hf", "4a", 0, 0, 0], ["Al", "4b", 0.5, 0.5, 0.5]], "relaxed_in": "r²SCAN+D4", "starting_structure": "a calculated one from the Materials Project"}, "notes_on_the_results": {"notes": ["Sound, from the elastic constants by the DFT code's r²SCAN+D4: in a polycrystal 4.36 km/s lengthwise and 1.48 in shear, from a bulk modulus of 173 GPa, a shear modulus of 23.5 GPa and a density of 10.74 g/cm³. Its acoustic impedance is 46.8 MRayl.", "The three waves' speeds in km/s are 4.29, 1.60 and 1.60 along a. Over all directions they range from 1.31 to 4.42.", "Debye temperature: 198 K, from a mean speed of 1.68 km/s, which is over the single crystal's directions and weights the slowest waves most.", "Cahill's model gives 0.59 W/(m K) at 300 K for the conductivity that its lattice would have as a glass, which is roughly the least that it could have.", "In r²SCAN+D4 it is a metal, whose electrons carry and scatter heat, so Slack's estimate is left out.", "A strain moves atoms by up to 0.07 Å, so a constant may depend on the strain's size.", "A scan of these strained cells with the program dftd4 found no sharp step in D4."]}, "run_times": {"this_calculation": ["r²SCAN+D4 relaxation in a fixed cell for the elastic constants, 2 runs (4 atoms, 16×16×16 k-mesh, 5 steps): 69 to 78 s each on 16 vCPUs.", "r²SCAN+D4 relaxation in a fixed cell for the elastic constants (4 atoms, 16×16×16 k-mesh, 1 step): 14 s on 4 vCPUs (Intel Xeon).", "r²SCAN+D4 single point for the elastic constants (4 atoms, 16×16×16 k-mesh): 10 s on 4 vCPUs (Intel Xeon).", "dftd4, D4 dispersion coefficients under strain (4 atoms): 1 s on 4 vCPUs (Intel Xeon).", "Together these used 41 vCPU-minutes."]}}